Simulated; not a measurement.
{"formula": "La2H4Se", "space_group": "R-3m", "property": "refractive index and optical absorption", "method": {"name": "r²SCAN by independent particles, moved to HSE06's gap, without excitons, local fields, phonons or spin–orbit coupling", "program": "dft", "known_error": "In our tests on 54 crystals with direct gaps over 1.2 eV, it missed the refractive index measured below the gap by 3% on average, while Abbe numbers were about a quarter too high, and absorption near the edge was often only half the measured."}, "notes": ["r²SCAN misplaces the f levels of La, so the transitions from or to them are unreliable.", "The onsets share the error of HSE06's gap. In our tests on 150 semiconductors to which it gave 1 to 4 eV, HSE06 missed the measured gap by 0.3 eV on average, and was up to about 1 eV too narrow in ionic ones.", "The remaining notes are on the crystal's structure and ground state.", "The gap in r²SCAN is typically 20 to 30% too narrow, by our tests."], "structure": {"cell": {"a": 4.054, "c": 22.741}, "sites": [["La", "6c", 0, 0, 0.2431], ["H", "6c", 0, 0, 0.1361], ["H", "6c", 0, 0, 0.4328], ["Se", "3a", 0, 0, 0]], "relaxed_in": "r²SCAN", "starting_structure": "a calculated one, made by putting other elements into a structure from the Materials Project or the Crystallography Open Database and relaxing it with the learned potential PET-OMat"}, "values": {"refractive_index_at_long_wavelengths": 2.48, "electronic_permittivity": 6.15, "refractive_index_at_589_nm": 2.64, "refractive_index_at_589_nm_by_polarisation": {"across c": 2.66, "along c": 2.6}, "birefringence_at_long_wavelengths": 0.049, "birefringence_at_589_nm": 0.06, "abbe_number": 12, "onset_of_direct_absorption_at_1_per_μm_eV": 3.28, "onset_above_band_gap_eV": 0.41, "onset_of_direct_absorption_at_10_per_μm_eV": 3.8, "direct_absorption_at_589_nm_per_μm": 0, "efficiency_of_an_ideal_solar_cell_0.5_μm_thick_by_direct_absorption_percent": 2.7}, "ground_state": {"method": "r²SCAN", "program": "dft", "energy_above_hull_meV_per_atom": 0, "magnetic_order": "none"}, "notes_on_the_results": {"notes": ["Every transition is moved up by 0.48 eV, which makes the least direct gap 2.98 eV, as in HSE06. The band gap in HSE06 is 2.87 eV, and without phonons nothing is absorbed between the two.", "The transition across r²SCAN's least direct gap, at Γ, is weak: its Kane energy 2|p|²/m is 0.53 eV, as a mean over polarisations (0.00 across c and 1.6 along c). The first transition at that point whose mean Kane energy is 1 eV or more lies 0.34 eV higher.", "Some polarisation reaches 1 per μm at 3.12 eV, and at 3.29 eV all of them do, a spread of 0.16 eV. By axis, it is first reached at 3.29 eV across c and 3.12 eV along c.", "Up to 10 eV, the mean ε₂, smoothed by 0.1 eV, has peaks of 11 at 4.7 eV and 9.5 at 6.8 eV.", "Sunlight (AM1.5G) offers 2.6 mA/cm² above the band gap of 2.87 eV, of which a film 500 nm thick on a mirror, with no reflection at its front, absorbs 1.2 by direct transitions. With only the radiative loss of a perfect absorber with that gap, a film's efficiency would be 2.7%."]}, "run_times": {"this_property": ["HSE06 single point with band energies, 2 runs (7 atoms, 100 k-points): 10 s (bands at 3 k-points) and 11 s (bands at 1 k-point) on 16 vCPUs.", "r²SCAN single point with independent-particle optics (7 atoms, 196 k-points, 69 bands, k·p interpolation between the k-points): 33 s on 4 vCPUs (AMD EPYC).", "r²SCAN single point with independent-particle optics (7 atoms, 196 k-points, 1 k-point for the optics, 37 empty bands): 6 s on 4 vCPUs (AMD EPYC).", "Together these used 8.2 vCPU-minutes."]}}